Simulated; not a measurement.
{"formula": "LaMg3Bi3", "space_group": "R-3", "property": "Seebeck coefficient against doping and temperature", "of": {"carriers": "holes"}, "method": {"name": "Boltzmann equation at a constant relaxation time, on HSE06's bands with spin–orbit coupling, as our own script fitted them to its levels and r²SCAN's", "program": "The DFT code and BoltzTraP2 26.3.1", "known_error": "In our tests on 16 doped crystals with gaps under 1 eV in r²SCAN, it missed 66 measured coefficients by 20 μV/K in the median, and nine in ten by under 70."}, "notes": ["BoltzTraP2 interpolated the bands from 395 k-points that symmetry leaves distinct, and misses further points near the edges by about 3 meV.", "The undoped values hang on the gap, and the coefficient above all on the assumption that electrons and holes have the same relaxation time. At 300 K they hold only for a perfect crystal, since a real one's defects can outnumber so few carriers. At 300 K the coefficient can be tens of μV/K off, since the sums count no state over 18 kT from the Fermi level.", "Each mass is that of one parabolic band with as many holes and the same conductivity or Seebeck coefficient. Those are of the holes alone, and count the undoped crystal's own among them.", "The values without an axis are for grains of all orientations side by side.", "While one sign of carrier conducts, the coefficient depends on how the relaxation time changes with energy, and not on its length. The second set of values has scattering in proportion to the density of states, which in doped crystals missed measurements by more, nearly always falling short, and sometimes had the wrong sign.", "The highest power factor is sought among the dopings of 10¹⁷ to 10²¹ per cm³ that give the coefficient the carriers' own sign, and leave the Fermi level within 0.5 eV of the gap.", "Doping only moves the Fermi level in the static crystal's bands, which is crude at 10²¹ per cm³. Phonon drag and polarons are left out, and whether the crystal can be so doped or so heated isn't calculated.", "The remaining notes are on the crystal's structure and ground state.", "Without spin–orbit coupling, the gap in r²SCAN+rVV10 of a compound of Pb, Bi or Po can be far wider than the real one, as it is in PbTe and Bi₂Te₃.", "With spin–orbit coupling a gap in r²SCAN+rVV10 is usually too narrow, so it needn't be nearer the real one than the gap without."], "caution": "Some of these results are doubtful; see the notes after them.", "structure": {"cell": {"a": 8.25, "c": 22.95}, "sites": [["La", "6c", 0, 0, 0.1663], ["Mg", "18f", 0.0022, 0.3343, 0.6235], ["Bi", "18f", 0.0014, 0.3319, 0.42]], "relaxed_in": "r²SCAN+rVV10", "starting_structure": "a guess, made by putting other elements into another crystal's structure, and relaxing or resizing it with learned potentials"}, "values": {"net_doping_per_cm3": [1e+18, 1e+19, 1e+20, 1e+21], "seebeck_coefficient_microvolt_per_K": {"300 K": [401, 209, 61, null], "600 K": [276, 284, 116, null], "900 K": [103, 212, 158, null]}, "seebeck_coefficient_with_scattering_by_density_of_states_microvolt_per_K": {"300 K": [357, 172, 33, null], "600 K": [387, 242, 71, null], "900 K": [277, 250, 104, null]}, "seebeck_coefficient_by_axis_microvolt_per_K": {"a": {"300 K": [419, 222, 66, null], "600 K": [176, 292, 122, null], "900 K": [-1, 160, 164, null]}, "c": {"300 K": [386, 196, 54, null], "600 K": [423, 274, 106, null], "900 K": [322, 293, 150, null]}}, "conductivity_over_relaxation_time_1e18_per_ohm_m_s": {"300 K": [0.092, 0.92, 8.5, null], "600 K": [0.16, 0.89, 8.1, null], "900 K": [0.91, 1.3, 7.7, null]}, "conductivity_over_relaxation_time_by_axis_1e18_per_ohm_m_s": {"a": {"300 K": [0.065, 0.68, 7.3, null], "600 K": [0.14, 0.72, 7.1, null], "900 K": [0.92, 1.2, 6.8, null]}, "c": {"300 K": [0.15, 1.4, 11, null], "600 K": [0.19, 1.2, 10, null], "900 K": [0.87, 1.5, 9.4, null]}}, "undoped_seebeck_coefficient_microvolt_per_K": {"300 K": 146, "600 K": 101, "900 K": 83}, "undoped_seebeck_coefficient_with_scattering_by_density_of_states_microvolt_per_K": {"300 K": 773, "600 K": 406, "900 K": 278}, "undoped_seebeck_coefficient_by_axis_microvolt_per_K": {"a": {"300 K": -206, "600 K": -63, "900 K": -26}, "c": {"300 K": 824, "600 K": 448, "900 K": 324}}, "undoped_conductivity_over_relaxation_time_1e18_per_ohm_m_s": {"300 K": 0.00046, "600 K": 0.12, "900 K": 0.88}, "undoped_conductivity_over_relaxation_time_by_axis_1e18_per_ohm_m_s": {"a": {"300 K": 0.00045, "600 K": 0.12, "900 K": 0.91}, "c": {"300 K": 0.00047, "600 K": 0.11, "900 K": 0.82}}, "undoped_carriers_of_each_sign_per_cm3": {"300 K": 3100000000000000.0, "600 K": 8.9e+17, "900 K": 7.4e+18}, "fermi_level_below_the_valence_band_top_eV": {"300 K": [-0.05, 0.02, 0.16, null], "600 K": [-0.14, -0.04, 0.14, null], "900 K": [-0.13, -0.09, 0.11, null]}, "conductivity_mass_in_electron_masses": {"300 K": [0.31, 0.31, 0.33, null], "600 K": [0.32, 0.32, 0.35, null], "900 K": [0.34, 0.34, 0.37, null]}, "seebeck_mass_in_electron_masses": {"300 K": [0.49, 0.48, 0.45, null], "600 K": [0.47, 0.46, 0.46, null], "900 K": [0.47, 0.47, 0.48, null]}, "highest_power_factor_over_relaxation_time_1e10_W_per_m_K2_s": {"300 K": 4.4, "600 K": 11, "900 K": 20}, "doping_at_that_power_factor_per_cm3": {"300 K": 2e+19, "600 K": 6e+19, "900 K": 2e+20}, "seebeck_coefficient_at_that_power_factor_microvolt_per_K": {"300 K": 150, "600 K": 145, "900 K": 132}, "gap_of_these_bands_eV": 0.48}, "ground_state": {"method": "r²SCAN+rVV10", "program": "dft", "energy_above_hull_meV_per_atom": 0, "magnetic_order": "none"}, "notes_on_the_results": {"notes": ["The bands are r²SCAN's, corrected by a fit to HSE06's own levels at 46 k-points. Near the edges the fit misses a point that is left out of it by about 8 meV, on average.", "The bands have a gap of 0.48 eV, against a gap of 0.54 eV in r²SCAN with spin–orbit coupling. HSE06 was made self-consistent on a thin k-mesh, which can widen a narrow gap by about 0.05 eV. HSE06 places f bands only roughly, so these results would be unreliable if the narrow f bands of La lay near a band edge, which this calculation doesn't tell.", "Within 0.3 eV of their top, the valence bands have maxima at Γ (one valley) and at Γ (one valley, 0.01 eV lower).", "The undoped crystal's own electrons and holes change the coefficient by 10 μV/K or more up to 10¹⁸ per cm³ at 600 K and up to 10¹⁹ at 900 K, and the second set's often at heavier doping and lower temperature too. Those values hang on the gap, and on giving electrons and holes the same relaxation time.", "A null Seebeck coefficient at one doping is where the Fermi level would lie over 0.5 eV beyond the gap, which wasn't calculated."]}, "run_times": {"this_property": ["r²SCAN single point, 2 runs (14 atoms): 7 s (25 k-points) and 18 s (98 k-points) on 4 vCPUs (AMD EPYC).", "r²SCAN single point with band energies, 2 runs (14 atoms, 25 k-points): 8 s (bands at 32 k-points) and 15 s (bands at 44 k-points) on 16 vCPUs (AMD EPYC).", "r²SCAN single point with band energies (14 atoms, 25 k-points, bands at 15 k-points): 11 s on 4 vCPUs (AMD EPYC).", "r²SCAN+SOC single point with band energies, 11 runs (14 atoms, 25 k-points): from 17 s (bands at 4 k-points) to 89 s (bands at 67 k-points) on 16 vCPUs, summing to 8.7 min.", "Gaussian-process model of a hybrid's correction to the bands, 4 runs: 2 to 3 s each on 4 vCPUs (Intel Xeon), summing to 9 s.", "HSE06+SOC single point with band energies, 4 runs (14 atoms, 2×2×2 k-mesh, light settings): from 2.0 min (bands at 9 k-points) to 9.2 min (bands at 12 k-points) on 32 vCPUs (Intel Xeon), summing to 20 min.", "BoltzTraP2, band interpolation and Boltzmann transport (14 atoms, 9 bands, 395 irreducible k-points): 7 s on 4 vCPUs (Intel Xeon).", "BoltzTraP2, band interpolation and search for valleys (14 atoms, 9 bands, 395 irreducible k-points): 6 s on 4 vCPUs (Intel Xeon).", "Together these used 13 vCPU-hours."]}}